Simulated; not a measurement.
{"step": "Al(C2H5)3* → Al(C2H5)2* + C2H5*", "covered_by": "Cl*, 10 in the cell, or 7.2 a nm²", "face": "Al₃Ta(110)", "about": "Part of a network of reactions for the thermal atomic layer deposition of Al3Ta on itself. The slab was cut from the crystal at rev-vdW-DF2's lattice (a = 3.846, c = 8.550 Å), and is 8.1 Å thick, with its lowest 57% of atoms held and Al outermost. In rev-vdW-DF2 it had the lowest surface energy of 23 endings of 9 low-index faces that aren't polar, each in its smallest cell, at chemical potentials midway between those of the film's equilibria with its two neighbouring solids. In rev-vdW-DF2's tests of this slab with Cl, CO and an adatom, a finer k-mesh than the energies' moved an energy of adsorption by up to 0.01 eV (0.7%), a wider cell (where the site was the same) by 0.01 eV (0.6%), and more held layers by 0.04 eV (2.3%), where the percentages are of those energies' mean size.", "method": "Plane-wave PAW DFT in our DFT code. rev-vdW-DF2 made the structures and vibrations, from starts that learned potentials proposed, and r²SCAN+rVV10, optB88-vdW and RPBE are single points on those structures. optB88-vdW is close kin to rev-vdW-DF2, so their agreement shows little. RPBE has no dispersion, so it binds large fragments too weakly, to the slab and to each other. A star marks what is adsorbed. Energies are electronic, with no zero-point energy unless they say so. PET-MAD ran with D3 dispersion. The slab is Al66Ta18, with its lowest 48 atoms held, in a cell of 1.40 nm² by 30 Å, with a dipole correction. Its k-mesh is 2×2 shifted for structures and 3×3 for energies, which are extrapolated from a Gaussian smearing of 0.2 eV. Each energy had a search for lower electronic states. rev-vdW-DF2's also tested for a magnet, and the other methods have spin only where it found one. In a bond or a structure the slab's atoms are marked (s) and the layer's (l), and z is from the slab's highest atom under the layer alone. Atoms count as bonded within 1.22 times the sum of their covalent radii plus 0.1 Å, and hollows of different stacking aren't told apart. Wavenumbers are with the slab held still, so by the reduced mass the stretch of a bond to one of its atoms is too low, by up to about half where that atom is much the lighter. The layer is held still too, so the stretch of a heavy atom's bond to one of its light atoms can be several times too low. The layer's copies are spectators, and whatever the equation names is added to them. Every structure has that same count, which stay whole on the slab but are arranged anew, and its energy is taken against the layer alone, as its own search arranged it, which needn't be the lowest way. What is added can squeeze the spectators into the rest of a small cell, which can cost more than on a wide face at this coverage. Only a metal atom that is added, bare or in a complex, may bond to spectators, and not if one of its ligands is their like. Any other bond to one counts as another species, and so as another step. Whether such a layer would form, or last at a process's temperature, isn't tested here. Each reactant and product is at its lowest found, in a cell of its own with the whole layer. But Al(C2H5)3* was sought by landing the free molecule, so a lower form may lie behind a barrier. A path may pass through such a form, and the values still count from the given one.", "the_layer_alone_in_rev-vdW-DF2": {"copies_by_their_bonds": {"Cl to 2 Al": 8, "Cl to 1 Al": 1, "Cl to 2 Al and 1 Ta": 1}, "it_rebuilds_the_face": "It moves atoms of the slab by up to about 1.4 Å."}, "search": "The learned potential PET-MAD began 18 scans and 40 guesses with the bonds half made, tried tops in 64 further arrangements of the spectators, and refined the lowest. Another search began from a low pose of Al(C2H5)3* that DFT had relaxed, and DFT also tried pulling that apart. DFT tried only the lowest few paths, and a lower one may exist. Moves between sites, of the spectators too, are taken to be faster than the step.", "known_errors": ["Against 15 barriers of small molecules on Ru, Rh, Ir and NiAl, derived from measurements (three are those of functionals that match molecular beams, one of them RPBE), the mean absolute error was 0.41 eV (46% of the mean size) in rev-vdW-DF2, 0.50 (55%) in r²SCAN+rVV10, 0.35 (39%) in optB88-vdW and 0.16 (18%) in RPBE. On average rev-vdW-DF2 put the 7 from the gas 0.56 eV (77%) too low, the 5 splittings on the surface 0.29 eV (31%) too low and the 3 recombinations 0.28 eV (22%) too high. In rev-vdW-DF2, 29 differences between them of over 0.2 eV (0.87 on average) were 58% off, and 86% had the right sign. So rev-vdW-DF2 missed our pass mark (0.2 eV and 25%, with differences under 50% off and 85% right in sign). RPBE met it. Trends between faces are barely tested. No measured case had a halogen, a precursor or a large ligand, or was on Mo or a silicide.", "In all 26 whole reactions that were checked against tabulated enthalpies (of metal halides, carbonyls and RuO₄), all four methods put the way from the gaseous precursor to the film too far uphill, by a mean 1.6 to 1.9 eV a molecule (47% to 57% of the mean size). Their spread doesn't show this error, and how it's shared among the steps is unknown.", "That check is of clean faces. Among spectators only two values were checked, water's binding among O on Ru and CO's barrier to burning among O on Rh (with 0.44 of a layer, against the measured 0.5), and the mean absolute error was 0.18 eV (20% of the mean size) in rev-vdW-DF2, 0.33 (37%) in r²SCAN+rVV10, 0.18 (21%) in optB88-vdW and 0.27 (30%) in RPBE. These are too few for a pass.", "A lower arrangement may exist. A fragment that is no step's reactant has seldom had such a start.", "Of 161 random states and tops on covered faces, a search twice as long from another seed found one lower by over 0.1 eV for 29 (18%), by 1.12 eV at most, and only a higher one for 25. It found one for 1 of the 2 that had none.", "In 14 random cases with no spin in the narrower cells, VASP's r²SCAN+rVV10 gave the saddles' heights over their two ends within 0.008 eV of this program's on average (1.0% of their mean size), and 0.04 eV at worst."], "outcome": "The top is a saddle that was converged on DFT's forces, with a negative curvature along its mode. DFT relaxations from its two sides gave the structures before and after it. Those could stop at 0.05 eV/Å, so either may be a shelf and no true minimum.", "top_above_the_reactants_eV": {"covered": {"r²SCAN+rVV10": 1.09, "optB88-vdW": 0.77, "RPBE": 0.75}, "clean": {"rev-vdW-DF2": 0.07, "r²SCAN+rVV10": 0.13, "optB88-vdW": 0.05, "RPBE": -0.05}}, "top_above_the_free_molecule_eV": {"covered": {"r²SCAN+rVV10": -0.46, "optB88-vdW": -0.79, "RPBE": 0.77, "signs": "differ, but only by RPBE's"}, "clean": {"rev-vdW-DF2": -1.34, "r²SCAN+rVV10": -1.48, "optB88-vdW": -1.34, "RPBE": -0.1}}, "rise_of_the_top_from_the_clean_face_eV": {"r²SCAN+rVV10": 1.02, "optB88-vdW": 0.54, "RPBE": 0.87, "signs": "agree"}, "rates": {"about": "By transition-state theory, at kT/h over the highest in free energy of the top and the two sides, with no tunnelling, diffusion or count of equivalent paths. Where two fragments meet, a constant is per site, and is to be multiplied by both coverages. The adsorbate's atoms vibrate harmonically on a rigid slab, with imaginary modes and those under 50 cm⁻¹ raised to that, which understates the entropy of what is loosely bound. They leave out the layer's own vibrations and the entropy of its arrangements. The products apart have no energy here, so no rise to them is counted.", "°C": [200, 300, 400], "forward": {"rev-vdW-DF2_zero_point_change_to_the_top_eV": -0.01, "rev-vdW-DF2_prefactor_over_the_top_at_300_°C_per_s": "3.0e+12", "log10_rate_constant_per_s": {"rev-vdW-DF2": [3.8, 5.3, 6.4], "r²SCAN+rVV10": [0.9, 3.0, 4.4], "optB88-vdW": [4.4, 5.8, 6.8], "RPBE": [4.6, 6.0, 7.0], "range": [3.7, 3.0, 2.6], "range_without_RPBE": [3.5, 2.8, 2.4]}}, "from_the_gas": {"about": "Of an ideal gas that is trapped at every collision, and then either leaves or takes this step, on 15 sites a nm². It assumes a free way to where the path begins, which may be a ready hole in the layer, so the real chance may be orders of magnitude lower.", "collisions_per_site_and_s_at_10_Pa": [7600.0, 6900.0, 6300.0], "log10_chance_per_collision_if_the_way_in_is_free": {"rev-vdW-DF2": [-2.1, -2.8, -3.3], "r²SCAN+rVV10": [-2.8, -3.4, -3.8], "optB88-vdW": [-0.1, -0.5, -1.3], "RPBE": [-15.8, -14.2, -13.0], "range": [15.7, 13.7, 11.7], "range_without_RPBE": [2.7, 2.9, 2.5]}}}, "in_rev-vdW-DF2": {"apart": {"Al(C2H5)3*": "C to 1 Al; Al to a spectator's Cl"}, "along_the_path": {"before": {"eV_against_the_top_on_the_structures_mesh": -0.35, "parting_Al1–C9_Å": 2.35, "bonded": "C to 1 Al; Al to a spectator's Cl"}, "top": {"eV_against_the_top_on_the_structures_mesh": 0.0, "parting_Al1–C9_Å": 3.1, "bonded": "C to 1 Al; Al to a spectator's Cl"}, "after": {"eV_against_the_top_on_the_structures_mesh": -0.68, "parting_Al1–C9_Å": 4.13, "bonded": "C to 1 Al; Al to a spectator's Cl (×2)"}}, "at_the_top": {"bonds_to_the_slab_Å": {"C9–Al(s)": [2.01]}, "own_bonds_Å": {"Al1–C2": 1.96, "C2–C5": 1.54, "C9–C12": 1.53, "Al1–C16": 1.97, "C16–C19": 1.54}, "bader_charge_e": 0.15, "bader_charges_e": {"Al1": 2.2, "C2": -0.68, "C5": 0.04, "C9": -0.61, "C12": 0.04, "C16": -0.68, "C19": 0.03}, "work_function_eV": {"the_layer_alone": 5.32, "with_it": 4.54}, "wavenumbers_cm-1": "56i 45 55 71 83 85 90 111 130 145 167 197 213 240 248 251 264 328 451 534 566 623 660 670 887 899 924 930 937 946 972 991 996 1124 1177 1181 1212 1214 1221 1361 1363 1369 1372 1390 1393 1441 1447 1447 1449 1457 1458 2845 2900 2904 2919 2927 2931 2933 2974 2977 2983 2985 2997 3006 3011 3012", "to_the_nearest_spectators_Å": ["Al1–Cl(l) 2.27", "H10–Cl(l) 2.83", "H15–Cl(l) 3.08"], "structure_Å": "Al1 0.00 0.00 3.41; C2 0.83 1.15 4.77; H3 0.18 2.03 4.90; H4 0.74 0.59 5.72; C5 2.28 1.59 4.54; H6 2.96 0.73 4.39; H7 2.67 2.17 5.39; H8 2.38 2.22 3.64; C9 1.72 -2.33 2.31; H10 2.49 -1.55 2.25; H11 0.75 -1.83 2.51; C12 2.02 -3.31 3.45; H13 1.25 -4.09 3.52; H14 2.06 -2.80 4.42; H15 2.98 -3.81 3.29; C16 -1.30 -1.39 3.88; H17 -0.72 -2.14 4.46; H18 -1.69 -1.92 3.00; C19 -2.46 -0.85 4.74; H20 -3.11 -1.66 5.09; H21 -3.09 -0.15 4.17; H22 -2.09 -0.32 5.64; Al(s) 1.38 -3.06 0.46; Cl(l) 0.95 0.77 1.50; Cl(l) 4.80 -0.34 1.13; Cl(l) 5.17 -3.93 1.13"}}, "notes": ["Al(C2H5)3* is bound differently on the clean face (Al to 2 Al and 1 Ta; C to 1 Al (×2)), so the two faces' values are of unlike states.", "On the clean face, the Al–C distance is already 2.75 Å in the minimum before the saddle, which is past what counts as a bond. ", "The two faces' tops are bound in unlike ways, so their difference includes a change of path.", "Where a top lies below the reactants or the products, the barrier is only the rise to the higher of those."], "doubts": ["The barrier to getting through the layer from the gas has no estimate here, and may be what limits this step.", "Some of these results are doubtful; see the notes after them."], "notes_on_the_results": {"doubts": ["Al(C2H5)3*, with the layer, moves an atom of the slab by about 1.78 Å, so it doesn't simply lie on the face as that was cut.", "In rev-vdW-DF2 1 of 5 starts of Al(C2H5)3* on the clean face didn't stay as they were. The lowest of those became Al(C2H5)2* + C2H5*, 0.01 eV above the given state, which may be short-lived.", "On PET-MAD 37 of 112 starts of Al(C2H5)3* on the clean face broke up, so it may split as it lands. Its state is only the lowest that stayed whole.", "The top, with the layer, moves an atom of the slab by about 2.02 Å, so it doesn't simply lie on the face as that was cut."]}, "run_times": ["a search for a fragment's layers with the learned potential PET-MAD (108 atoms): 2,797 s on 16 vCPUs (AMD EPYC).", "anneals by molecular dynamics, and relaxations with a learned potential, and not DFT (94 atoms): 126 s on one shared H100.", "relaxations with a learned potential, and not DFT (94 atoms): 1 s on one shared H100.", "rev-vdW-DF2 relaxation of a slab in our DFT code, 5 runs (94 atoms): 97 to 397 s each on 16 vCPUs (AMD EPYC, Intel Xeon).", "rev-vdW-DF2 single point on a slab in our DFT code, with a search for lower electronic states, 4 runs (94 to 116 atoms): 40 to 687 s each on 16 vCPUs (AMD EPYC, Intel Xeon).", "a search for a fragment's poses with the learned potential PET-MAD (106 atoms): 1,658 s on 16 vCPUs (AMD EPYC).", "a search for a step's saddles with the learned potential PET-MAD, 3 runs (106 to 116 atoms): 912 to 4,703 s each on 16 vCPUs (AMD EPYC, Intel Xeon).", "a search for a fragment's poses among spectators with the learned potential PET-MAD (116 atoms): 970 s on 16 vCPUs (AMD EPYC).", "rev-vdW-DF2 search for a saddle and its ends in our DFT code, with the learned potential PET-MAD choosing the steps, 3 runs (116 atoms): 998 to 1,522 s each on 16 vCPUs (AMD EPYC, Intel Xeon).", "r²SCAN+rVV10 single point on a slab in our DFT code, with a search for lower electronic states, 2 runs (94 to 116 atoms): 169 to 419 s each on 16 vCPUs (AMD EPYC, Intel Xeon).", "optB88-vdW single point on a slab in our DFT code, with a search for lower electronic states, 2 runs (94 to 116 atoms): 52 to 64 s each on 16 vCPUs (AMD EPYC).", "RPBE single point on a slab in our DFT code, with a search for lower electronic states, 2 runs (94 to 116 atoms): 60 to 108 s each on 16 vCPUs (AMD EPYC, Intel Xeon).", "rev-vdW-DF2 force constants of an adsorbate by finite differences in our DFT code, 4 runs (116 atoms): 599 to 2,162 s each on 16 vCPUs (AMD EPYC, Intel Xeon)."]}